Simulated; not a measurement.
{"material": "5 layers of WS₂, stacked as AbA BcB CbC BaB AbA", "series": ["5 layers of WS₂: the stacking changes"], "method": "Plane-wave PAW DFT in VASP, with static nuclei and a dipole correction, for a free-standing stack. It's relaxed in r²SCAN+rVV10 at 380 eV and 12×12 k-points, and again in each of rev-vdW-DF2, optB86b-vdW and LDA, on that method's own lattice. The lattice is the lone layer's. HSE06-D3(BJ) gives single points on the r²SCAN+rVV10 structures, at 350 eV and 6×6 k-points. Levels are generalised Kohn–Sham ones, on the mesh and the lines of symmetry, or for HSE06 on its mesh and at the main method's edges and valleys. Spin–orbit coupling is left out unless it's named, and starts with spin were tried in r²SCAN+rVV10. Each layer's type of structure is assumed, and it may never have been made in that form. The stacking is chosen, and keeps its threefold symmetry. It needn't be the lowest. The FFT grids are set by hand, so that compared runs share them, and VASP warns wherever one is under its accurate size.", "definitions": "A stacking's letters are its planes' sites from the bottom, with capitals for the anions and a space between layers. Two layers are parallel if the sites run the same way from the first plane of each to its second. The binding energy is against the layers alone on the same lattice, per area of one interface, and a spacing is between the facing planes of atoms. The potential's step is the electrostatic potential in the vacuum above less that below, and so is positive where the dipole points up. An electron's vacuum level is that much higher below than above. The polarisation is the dipole per area, which is ε₀ times the step. The moved electrons are those that cross the middle of a gap as the layers are put together.", "known_errors": ["Against measurements, r²SCAN+rVV10's mean absolute error, as a share of their mean, is 16% for the steps of BN's and four dichalcogenides' parallel stacks of 2 to 6 layers (chiefly Wang et al., arXiv:2108.07659, and Cao et al., arXiv:2407.20303; 14 values, mostly too low; 18% in changes between like cases, with 13 of 16 the right way; mark met); 0.3% for hexagonal layers' lattice constants, against their bulk crystals' (11 values, mostly too high; 2.2% in changes between like cases, with 53 of 53 the right way; mark met); 1.6% for the distances between layers' middles, against their bulk crystals' (13 values, mostly too high; 3.4% in changes between like cases, with 67 of 67 the right way; mark met). The marks are our own, and were set beforehand.", "r²SCAN+rVV10's steps are 10% off measured ones in bilayers and 20% in thicker stacks, for BN and dichalcogenides. It puts MoS₂'s above those of WS₂, MoSe₂ and WSe₂, where the one study of all four puts it lowest.", "The LDA has no long-range dispersion. Its binding energies in an early sample of bilayers differ from r²SCAN+rVV10's by 34% (144 cases, mostly below, and 50% at worst).", "Band edges and gaps weren't checked against measurements. These methods' gaps, HSE06's included, are usually under a free layer's quasiparticle gap."], "layers": [{"layer": "WS₂", "structure": "trigonal prismatic (H)", "r²SCAN+rVV10": {"own_lattice_constant_A": 3.173, "strain_percent": 0.0, "size_of_its_own_step_V": 0.0}}], "each_layer_against_the_one_below": ["parallel", "antiparallel", "parallel", "antiparallel"], "lattice_constant_A": {"r²SCAN+rVV10": 3.173, "rev-vdW-DF2": 3.17, "optB86b-vdW": 3.168, "LDA": 3.131}, "binding_energy_meV_per_A2": {"r²SCAN+rVV10": 22.52, "LDA": 12.39}, "spacings_from_the_bottom_A": {"r²SCAN+rVV10": [3.127, 3.126, 3.118, 3.134], "rev-vdW-DF2": [3.051, 3.055, 3.05, 3.056], "optB86b-vdW": [3.067, 3.074, 3.066, 3.075], "LDA": [2.936, 2.952, 2.942, 2.948]}, "potential's_step_mV": {"r²SCAN+rVV10": -109.6, "rev-vdW-DF2": -122.4, "optB86b-vdW": -115.2, "LDA": -158.7, "HSE06-D3(BJ)": -98.5}, "methods_agree_on_its_sign": "yes", "polarisation_pC_per_m": {"r²SCAN+rVV10": -0.97, "rev-vdW-DF2": -1.084, "optB86b-vdW": -1.02, "LDA": -1.405, "HSE06-D3(BJ)": -0.872}, "rise_of_the_mean_potential_at_the_atoms_from_each_layer_to_the_next_mV": {"r²SCAN+rVV10": [-47.0, 0.0, -55.3, -7.5], "rev-vdW-DF2": [-52.4, -0.5, -60.8, -8.8], "rev-vdW-DF2 with spin–orbit coupling": [-51.9, -0.6, -60.2, -9.0], "optB86b-vdW": [-49.8, -0.5, -57.2, -7.9], "LDA": [-67.0, -0.9, -78.1, -13.0], "HSE06": [-42.1, -0.2, -49.5, -6.8]}, "electrons_moved_up_across_each_gap_1e12_per_cm2": {"r²SCAN+rVV10": [1.65, -0.06, 1.69, 0.05]}, "gap_eV": {"r²SCAN+rVV10": 1.236, "rev-vdW-DF2": 1.06, "rev-vdW-DF2 with spin–orbit coupling": 0.983, "optB86b-vdW": 1.093, "LDA": 0.931, "HSE06": 1.664}, "valence_and_conduction_edges_against_the_vacuum_above_eV": {"r²SCAN+rVV10": [-5.362, -4.126], "rev-vdW-DF2": [-5.403, -4.343], "rev-vdW-DF2 with spin–orbit coupling": [-5.397, -4.414], "optB86b-vdW": [-5.371, -4.278], "LDA": [-5.334, -4.403], "HSE06": [-5.562, -3.898]}, "their_places": {"r²SCAN+rVV10": ["Γ, with 3%, 16%, 35%, 36% and 10% on the layers from the bottom", "0.53 of the way from Γ to K, with 15%, 32%, 34%, 15% and 5% on the layers from the bottom"], "rev-vdW-DF2 with spin–orbit coupling": ["Γ, with 2%, 15%, 34%, 38% and 10% on the layers from the bottom", "0.53 of the way from Γ to K, with 38%, 43%, 14%, 3% and 1% on the layers from the bottom"], "HSE06": ["Γ, with 3%, 18%, 35%, 35% and 9% on the layers from the bottom", "K, with 100%, 0%, 0%, 0% and 0% on the layers from the bottom"]}, "r²SCAN+rVV10_structure": {"cell_A": [[2.7482, -1.5867, 0.0], [2.7482, 1.5867, 0.0], [0.0, 0.0, 43.0]], "fractional_positions": {"S": "0.0000 0.0000 0.1726; 0.0000 0.0000 0.2454; 0.3333 0.3333 0.3182; 0.3333 0.3333 0.3909; 0.6667 0.6667 0.4636; 0.6667 0.6667 0.5364; 0.3333 0.3333 0.6090; 0.3333 0.3333 0.6817; 0.0000 0.0000 0.7546; 0.0000 0.0000 0.8274", "W": "0.3333 0.3333 0.2090; 0.6667 0.6667 0.3545; 0.3333 0.3333 0.5000; 0.0000 0.0000 0.6453; 0.3333 0.3333 0.7910"}}, "run_times": ["r²SCAN+rVV10 relaxation in VASP, 3 runs (3 atoms): 62 to 98 s each on 8 vCPUs (AMD EPYC).", "r²SCAN+rVV10 relaxation in VASP (15 atoms): 668 s on 16 vCPUs (AMD EPYC).", "r²SCAN+rVV10 single point and bands in VASP (15 atoms): 367 s on 32 vCPUs (AMD EPYC).", "rev-vdW-DF2 relaxation in VASP, 3 runs (3 to 15 atoms): 80 to 386 s each on 8 vCPUs (AMD EPYC).", "rev-vdW-DF2 single point and bands in VASP (15 atoms): 208 s on 16 vCPUs (Intel Xeon).", "rev-vdW-DF2 single point and bands with spin–orbit coupling in VASP (15 atoms): 961 s on 32 vCPUs (AMD EPYC).", "optB86b-vdW relaxation in VASP, 3 runs (3 to 15 atoms): 68 to 655 s each on 8 vCPUs (AMD EPYC).", "optB86b-vdW single point and bands in VASP (15 atoms): 366 s on 16 vCPUs (AMD EPYC).", "LDA relaxation in VASP, 3 runs (3 to 15 atoms): 35 to 894 s each on 8 vCPUs (AMD EPYC).", "LDA single point and bands in VASP (15 atoms): 251 s on 16 vCPUs (AMD EPYC).", "r²SCAN+rVV10 single points with spin in VASP (15 atoms): 1,851 s on 16 vCPUs (Intel Xeon).", "r²SCAN+rVV10 single points of the layers, together and alone, in VASP (15 atoms): 557 s on 16 vCPUs (Intel Xeon).", "HSE06-D3(BJ) single point in VASP (15 atoms): 1,591 s on 32 vCPUs (AMD EPYC)."]}